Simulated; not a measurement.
{"formula": "Sb3AsS6", "space_group": "Pmc2_1", "property": "surface energy and band edges", "of": {"face": "(0 1 3)", "terminations": ["S (out of AsS), with S at 0.11 Å, SbAs at 1.29 Å, S at 1.45 Å, Sb at 1.54 Å, S at 2.04 Å, Sb at 2.16 Å and S at 2.78 Å beneath it as cut", "S, with S at 0.11 Å, Sb at 1.33 Å, Sb2S at 1.48 Å, S at 2.04 Å, As (out of AsS) at 2.40 Å and S at 2.76 Å beneath it as cut"]}, "method": {"name": "r²SCAN+rVV10 on a slab", "program": "dft"}, "notes": ["The cut isn't flat, but goes round some atoms.", "The cut breaks only long contacts, 1.5 Sb–S (3.13 Å) per nm², for the two new faces together.", "The slab's two sides differ, so its energy and stress are their means, and any pair of numbers is in the order of the terminations.", "The slab is bare and stoichiometric. A learned potential (PET-OMat) chose its cut.", "The values leave out spin–orbit coupling.", "The remaining notes are on the crystal's structure and ground state.", "Without spin–orbit coupling, a narrow gap in r²SCAN+rVV10 of a compound of Sb, Te, Hg or Tl can be too wide as well as too narrow."], "caution": "Some of these results are doubtful; see the notes after them.", "structure": {"cell": {"a": 3.766, "b": 11.061, "c": 11.528}, "sites": [["Sb", "2a", 0, 0.0827, 0], ["Sb", "2a", 0, 0.2861, 0.3198], ["Sb", "2b", 0.5, 0.2232, 0.6129], ["As", "2b", 0.5, 0.4296, 0.9162], ["S", "2a", 0, 0.0628, 0.6706], ["S", "2a", 0, 0.3148, 0.8452], ["S", "2a", 0, 0.3834, 0.512], ["S", "2b", 0.5, 0.1324, 0.4167], ["S", "2b", 0.5, 0.1965, 0.0947], ["S", "2b", 0.5, 0.4495, 0.257]], "relaxed_in": "r²SCAN+rVV10", "starting_structure": "a calculated one from the Materials Project", "slab": {"atoms": 100, "thickness_A": 18.1, "surface_cell": {"a": 3.77, "b": 35.13, "gamma": 90.0}}}, "values": {"mean_surface_energy_J_per_m2": null, "ionisation_energy_eV": null, "electron_affinity_eV": null}, "ground_state": {"method": "r²SCAN+rVV10", "program": "dft", "energy_above_hull_meV_per_atom": 20, "magnetic_order": "none"}, "notes_on_the_results": {"notes": ["As cut, the slab has an electric field inside, from a polar cut or from charge that passes between its sides, and it wasn't relaxed. Another termination of this face needn't have one. Such a field tilts a slab's levels, and makes its energy depend on its thickness. So its figures are unreliable, and none is given as a value."], "on_the_method": {"known_error": "None applies, since it gives no value."}}, "run_times": {"this_property": ["The learned potential PET-OMat, first guess at the structure, which DFT may not use (20 atoms): 8 s on 4 vCPUs (Intel Xeon).", "The learned potential PET-OMat, screening and relaxations of candidate slabs, 6 runs: from 39 s (at most 128 atoms, 1 face) to 7.2 min (at most 128 atoms, 13 faces) on 16 vCPUs (AMD EPYC), summing to 20 min.", "r²SCAN+rVV10 single point, 9 runs: from 24 s (20 atoms, 96 k-points) to 2.4 min (100 atoms, 6 k-points, cell with vacuum) on 16 vCPUs (AMD EPYC), summing to 9.3 min.", "r²SCAN+rVV10 single point, 9 runs (20 atoms): from 23 s (36 k-points) to 47 s (12 k-points, cell with vacuum) on 4 vCPUs (AMD EPYC), summing to 4.9 min.", "r²SCAN+rVV10 relaxation in a fixed cell (20 atoms, 10 k-points, cell with vacuum, 11 steps): 59 s on 4 vCPUs (AMD EPYC 9R45).", "r²SCAN+rVV10 relaxation in a fixed cell, 3 runs (10 k-points, cell with vacuum): from 22 s (20 atoms, 5 steps) to 47 s (40 atoms, 9 steps) on 16 vCPUs (AMD EPYC), summing to 1.9 min.", "r²SCAN+rVV10 single point with band energies, 2 runs (40 atoms, bands at 21 k-points, cell with vacuum): 62 s (12 k-points) and 67 s (24 k-points) on 16 vCPUs (AMD EPYC).", "r²SCAN+rVV10 single point with band energies, 2 runs (20 atoms, bands at 1 k-point): 23 s (32 k-points) and 23 s (24 k-points) on 4 vCPUs (AMD EPYC).", "HSE06 single point with band energies (20 atoms, 32 k-points, bands at 1 k-point): 30 s on 32 vCPUs (AMD EPYC).", "HSE06 single point, 2 runs (20 atoms, cell with vacuum): 6.3 min (8 k-points) and 9.2 min (10 k-points) on 16 vCPUs (AMD EPYC).", "Together these used 14 vCPU-hours.", "These runs were for 8 cuts of its faces together."]}}